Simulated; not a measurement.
{"formula": "GaSnGe2", "space_group": "I-42d", "property": "electric field gradients and quadrupole couplings", "method": {"name": "r²SCAN", "program": "dft", "known_error": "In our tests on 74 crystals, 83 quadrupole couplings of various elements lay typically 10% from the measured ones, and within 25% four times in five, though small ones can be far off."}, "notes": ["The gradients are for atoms at rest. Vzz is the tensor's principal value of largest size. A coupling is the size of eQVzz/h, for the isotope's tabulated quadrupole moment Q (Stone, IAEA, INDC(NDS)-0833, 2021).", "Spin–orbit coupling is left out, which can move the gradients at and beside Sn. In our tests it moved some heavy elements' by next to nothing, and Bi's in Bi₂Se₃ by over half.", "The remaining notes are on the crystal's structure and ground state.", "r²SCAN puts grey tin, the reference for Sn, about 0.1 eV per atom too far below white tin, the metal (against the real difference in Mehl et al., arXiv:2010.07168). So a metal's formation energy can be about 0.1 eV too high for each Sn atom, as our fit to measured intermetallics also finds, with a wide scatter. That changes its energy above the hull only where elemental Sn is a competing phase."], "caution": "Some of these results are doubtful; see the notes after them.", "values": {"sites": {"Ga": {"Vzz_1e21_V_per_m2": -0.68, "asymmetry": 0.0, "Vzz_axis": "along c", "isotope": "69Ga", "quadrupole_coupling_size_MHz": 2.82, "highest_NQR_line_MHz": 1.41}, "Sn": {"Vzz_1e21_V_per_m2": 0.76, "asymmetry": 0.0}, "Ge": {"Vzz_1e21_V_per_m2": -4.13, "asymmetry": 0.79, "isotope": "73Ge", "quadrupole_coupling_size_MHz": 19.6, "highest_NQR_line_MHz": 3.09}}}, "structure": {"cell": {"a": 5.91, "c": 11.824}, "sites": [["Ga", "4a", 0, 0, 0], ["Sn", "4b", 0, 0, 0.5], ["Ge", "8d", 0.2239, 0.25, 0.125]], "relaxed_in": "r²SCAN", "starting_structure": "a calculated one from the Alexandria database"}, "ground_state": {"method": "r²SCAN", "program": "dft", "energy_above_hull_meV_per_atom": 91, "magnetic_order": "none"}, "notes_on_the_results": {"notes": ["By Löwdin's projections, Ga's p orbital along the axis of Vzz holds 0.67 electrons, and the two across it 0.66 each on average. These counts move charge from anions to cations, so they compare only between sites with like neighbours, and to about 0.03 electron. In our tests an imbalance of under 0.2 electron followed the gradient poorly.", "At Sn and Ge, a coarser mesh of k-points may change the gradient by up to a quarter, or by 0.04 × 10²¹ V/m² where it is small."]}, "run_times": {"this_property": ["r²SCAN single point with electric field gradients (8 atoms, 2,025 k-points): 14 s on 16 vCPUs (AMD EPYC).", "r²SCAN single point with electric field gradients (8 atoms, 972 k-points): 48 s on 4 vCPUs (Intel Xeon).", "r²SCAN single point (8 atoms, 432 k-points): 23 s on 4 vCPUs (Intel Xeon).", "Together these used 8.5 vCPU-minutes."]}}